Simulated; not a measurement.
{"formula": "Y2B3C", "space_group": "Pmm2", "property": "plasma frequency and Fermi velocity", "method": {"name": "r²SCAN", "program": "Our DFT code and BoltzTraP2 26.3.1", "known_error": "In our tests on 28 metals, its plasma frequencies missed the measured ones by 13% in the median and were mostly too high, most of all in the magnets Fe and FeSn, at 1.7 and 2.6 times the measured."}, "notes": ["BoltzTraP2 interpolated the bands from 1221 irreducible k-points. The sums over the Fermi surface are at 300 K, without spin–orbit coupling. The plasma frequency is Drude's, unscreened. All electrons are taken to have one mean free path λ, which isn't calculated. Correlations that make electrons heavier are left out."], "values": {"plasma_frequency_eV": 4.83, "rms_fermi_velocity_1e5_m_per_s": 6.87, "resistivity_times_mean_free_path_1e-16_ohm_m2": 14.9, "lowest_plasma_frequency_eV": 4.4, "highest_plasma_frequency_eV": 5.4, "resistivity_times_mean_free_path_along_best_axis_1e-16_ohm_m2": 11.7, "resistivity_times_mean_free_path_along_worst_axis_1e-16_ohm_m2": 18.3}, "structure": {"cell": {"a": 3.17, "b": 3.916, "c": 5.486}, "sites": [["Y", "1a", 0, 0, 0], ["Y", "1c", 0.5, 0, 0.4911], ["B", "1b", 0, 0.5, 0.3253], ["B", "1b", 0, 0.5, 0.668], ["B", "1d", 0.5, 0.5, 0.8352], ["C", "1d", 0.5, 0.5, 0.1563]], "relaxed_in": "r²SCAN", "starting_structure": "a calculated one from the Alexandria database"}, "ground_state": {"method": "r²SCAN", "program": "our DFT code", "energy_above_hull_meV_per_atom": 123, "magnetic_order": "none"}, "repeats": [{"of": "a sum over the Fermi surface", "report": ["Fermi surface at 300 K, on the structure that our DFT code relaxed, by BoltzTraP2 on VASP's bands in r²SCAN without spin–orbit coupling.", "The plasma frequency is 5.34 eV along a, 4.55 along c and 4.28 along b, with a root mean square of 4.75. The root-mean-square velocity is 6.74 × 10⁵ m/s. On its own k-mesh and at 300 K, this sum has 0.22 states per eV and atom at the Fermi level.", "With one mean free path for all electrons, the resistivity times that path is 11.8 × 10⁻¹⁶ Ω m² along a, 16.7 along c and 19.0 along b, with a harmonic mean of 15.2.", "Each run chooses its own uniform k-mesh, which here has 2,880 points, so part of any difference from another run may be the mesh's."], "run_times": {"this_calculation": ["BoltzTraP2, band interpolation and Boltzmann transport, 2 runs (6 atoms, 3 bands): 9 s (472 irreducible k-points) and 10 s (192 irreducible k-points) on 4 vCPUs (AMD EPYC)."]}}], "notes_on_the_results": {"notes": ["The plasma frequency is 5.40 eV along a, 4.62 along c and 4.40 along b, with a root mean square of 4.83. On their own k-mesh, these sums have 0.21 states per eV and atom at the Fermi level.", "The resistivity times λ is 11.7 × 10⁻¹⁶ Ω m² along a, 16.3 along c and 18.3 along b, with a harmonic mean of 14.9."]}, "run_times": {"this_property": ["Our DFT code, r²SCAN single point with band energies, 4 runs (6 atoms, 630 k-points): from 15 s (bands at 192 k-points) to 21 s (bands at 320 k-points) on 4 vCPUs (Intel Xeon), summing to 74 s.", "Our DFT code, r²SCAN single point with band energies (6 atoms, 630 k-points, bands at 1,221 k-points): 9 s on 16 vCPUs (Intel Xeon).", "BoltzTraP2, band interpolation and Boltzmann transport, 3 runs (6 atoms, 3 bands): from 7 s (192 irreducible k-points) to 13 s (1,221 irreducible k-points) on 4 vCPUs (AMD EPYC), summing to 27 s.", "Together these used 9.1 vCPU-minutes."]}}